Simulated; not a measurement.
{"formula": "Rb2Li2SeS", "space_group": "P4mm", "property": "spin–orbit splittings at the band edges", "method": {"name": "r²SCAN with spin–orbit coupling", "program": "dft", "known_error": "In our tests on 11 semiconductors with no atom heavier than tellurium, r²SCAN's split-off energies were typically 5% under the measured ones (in Carrier and Wei, arXiv:cond-mat/0403409), while its gaps are usually too narrow, and its spin splittings have had only one test against measurement (Sakano et al., arXiv:1205.3005)."}, "notes": ["The bands, and so the gap, were made self-consistent with spin–orbit coupling, with no atom moved.", "The remaining notes are on the crystal's structure and ground state.", "The gap in r²SCAN+rVV10 is typically 20 to 30% too narrow, by our tests."], "values": {"r²SCAN_gap_without_the_coupling_eV": 3.25, "r²SCAN_gap_with_the_coupling_eV": 3.17, "valence_top_at": "Z", "conduction_bottom_at": "Γ", "valence_spin_splitting_meV": 0, "valence_spin_splitting_coefficient_α_eV_Å": "under 0.05", "conduction_spin_splitting_meV": 0, "conduction_spin_splitting_coefficient_α_eV_Å": "under 0.05"}, "structure": {"cell": {"a": 4.478, "c": 7.331}, "sites": [["Rb", "1a", 0, 0, 0], ["Rb", "1b", 0.5, 0.5, 0.3136], ["Li", "2c", 0.5, 0, 0.6685], ["Se", "1a", 0, 0, 0.4816], ["S", "1b", 0.5, 0.5, 0.84]], "relaxed_in": "r²SCAN+rVV10", "starting_structure": "a calculated one from the Open Quantum Materials Database"}, "ground_state": {"method": "r²SCAN+rVV10", "program": "dft", "energy_above_hull_meV_per_atom": 5, "magnetic_order": "none"}, "notes_on_the_results": {"notes": ["Without the coupling, neither edge is a threefold level that lies clear of the other bands, so no split-off energy is given.", "Spins at the valence edge: the band's two branches lie within 1 meV of each other. Near Z they have no splitting that is linear in k, or one with a coefficient under 0.05 eV Å.", "Spins at the conduction edge: the band's two branches lie within 1 meV of each other. Near Γ they have no splitting that is linear in k, or one with a coefficient under 0.05 eV Å. The fit gives about 0.032, which is too small to be resolved here."]}, "run_times": {"this_property": ["r²SCAN single point, 2 runs (6 atoms): 5 s (64 k-points) and 8 s (294 k-points) on 4 vCPUs (Intel Xeon).", "r²SCAN single point with band energies, 2 runs (6 atoms, 64 k-points): 5 s (bands at 11 k-points) and 10 s (bands at 64 k-points) on 4 vCPUs (Intel Xeon).", "r²SCAN+SOC single point with band energies (6 atoms, 64 k-points, with a search for the band edges over many further k-points): 27 s on 16 vCPUs (Intel Xeon).", "Together these used 9.1 vCPU-minutes."]}}